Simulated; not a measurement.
{"formula": "Cu5Sn2Te7", "space_group": "C2", "property": "Bader charges", "method": {"name": "r²SCAN+rVV10, with Bader's analysis of the density", "program": "our DFT code", "known_error": "In our tests on over 100 crystals, our DFT code's and VASP's mean charges of an element differed by 0.01 e in the median, and by about 0.3 e at most, in perchlorates, where our DFT code's match a calculation with all the electrons."}, "notes": ["A Bader charge is not an oxidation state: in a salt it's usually smaller, and in an alloy it also counts how the atoms share the space.", "Our own script averages the atoms' charges, and gives any maximum of the density on a bond between two like atoms of a non-metal or metalloid to those atoms.", "Electrons between the atoms, as in an electride, count as an atom's unless the density has a maximum there.", "The values leave out spin–orbit coupling."], "values": {"mean_charges_e": {"Cu": 0.2, "Sn": 0.74, "Te": -0.35}, "mean_basin_volumes_Å3": {"Cu": 16.7, "Sn": 26.3, "Te": 35.7}}, "structure": {"cell": {"a": 13.514, "b": 6.038, "c": 9.554, "beta": 98.12}, "sites": [["Cu", "2a", 0, 0, 0], ["Cu", "4c", 0.1458, 0.0044, 0.4257], ["Cu", "4c", 0.2145, 0.5006, 0.1419], ["Sn", "4c", 0.0739, 0.4892, 0.7233], ["Te", "2b", 0, 0.7851, 0.5], ["Te", "4c", 0.0832, 0.2317, 0.2074], ["Te", "4c", 0.1482, 0.7694, 0.9451], ["Te", "4c", 0.2249, 0.2293, 0.6378]], "relaxed_in": "r²SCAN+rVV10", "starting_structure": "a calculated one from the Materials Project"}, "ground_state": {"method": "r²SCAN+rVV10", "program": "our DFT code", "energy_above_hull_meV_per_atom": 0, "magnetic_order": "none"}, "run_times": {"this_property": ["Our DFT code, r²SCAN+rVV10 single point with Bader charges (14 atoms, 240 k-points): 48 s on 16 vCPUs (AMD EPYC)."]}}